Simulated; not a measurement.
{"formula": "LaCuSnSe3", "space_group": "Pnma", "property": "electric field gradients and quadrupole couplings", "method": {"name": "r²SCAN", "program": "dft", "known_error": "In our tests on 74 crystals, 83 quadrupole couplings of various elements lay typically 10% from the measured ones, and within 25% four times in five, though small ones can be far off."}, "notes": ["The gradients are for atoms at rest. Vzz is the tensor's principal value of largest size. A coupling is the size of eQVzz/h, for the isotope's tabulated quadrupole moment Q (Stone, IAEA, INDC(NDS)-0833, 2021). A site's number counts its element's sites in the structure's order.", "Spin–orbit coupling is left out, which can move the gradients at and beside Sn. In our tests it moved some heavy elements' by next to nothing, and Bi's in Bi₂Se₃ by over half.", "The remaining notes are on the crystal's structure and ground state.", "r²SCAN puts Cu's and Ag's filled d levels too high, so such a compound's gap is typically 0.6 to 1.1 eV too narrow, and can close."], "caution": "Some of these results are doubtful; see the notes after them.", "structure": {"cell": {"a": 8.445, "b": 4.279, "c": 16.669}, "sites": [["La", "4c", 0.2384, 0.25, 0.0401], ["Cu", "4c", 0.1231, 0.25, 0.3711], ["Sn", "4c", 0.1023, 0.25, 0.763], ["Se", "4c", 0.0151, 0.25, 0.5988], ["Se", "4c", 0.1886, 0.25, 0.2241], ["Se", "4c", 0.3784, 0.25, 0.435]], "relaxed_in": "r²SCAN", "starting_structure": "a calculated one from the Open Quantum Materials Database"}, "values": {"sites": {"La": {"Vzz_1e21_V_per_m2": 5.9, "asymmetry": 0.88, "isotope": "139La", "quadrupole_coupling_size_MHz": 29.4, "highest_NQR_line_MHz": 5.77}, "Cu": {"Vzz_1e21_V_per_m2": -1.51, "asymmetry": 0.09, "Vzz_axis": "at 22° to its shortest bond (to Se)", "isotope": "63Cu", "quadrupole_coupling_size_MHz": 8.04, "highest_NQR_line_MHz": 4.03}, "Sn": {"Vzz_1e21_V_per_m2": 6.9, "asymmetry": 0.8}, "Se1": {"Vzz_1e21_V_per_m2": -6.52, "asymmetry": 0.35}, "Se2": {"Vzz_1e21_V_per_m2": -7.92, "asymmetry": 0.96}, "Se3": {"Vzz_1e21_V_per_m2": 6.88, "asymmetry": 0.34}}}, "ground_state": {"method": "r²SCAN", "program": "dft", "energy_above_hull_meV_per_atom": 58, "magnetic_order": "none"}, "notes_on_the_results": {"notes": ["Among the atoms of Cu, Vzz lies along 2 different directions.", "By Löwdin's projections, Cu's d orbitals hold 9.82 electrons, and dxy + dx²−y² − (dxz + dyz)/2 − dz² is −0.01, with z along the axis of Vzz. These counts move charge from anions to cations, so they compare only between sites with like neighbours, and to about 0.03 electron. A positive imbalance makes Vzz more positive, but uneven p orbitals, which aren't counted, often outweigh it.", "Where the asymmetry is near 1, Vzz's sign and axis say little."]}, "run_times": {"this_property": ["r²SCAN single point with electric field gradients (24 atoms, 72 k-points): 25 s on 16 vCPUs (Intel Xeon).", "r²SCAN single point (24 atoms, 72 k-points): 52 s on 16 vCPUs (Intel Xeon).", "Together these used 21 vCPU-minutes."]}}